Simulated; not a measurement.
{"formula": "RbSbS2", "space_group": "P-1", "property": "point defect", "of": {"defect": "Cr on Sb's site", "site": ["Sb", "2i", 0.2843, 0.9877, 0.5868]}, "method": {"name": "r²SCAN+rVV10 supercell at one k-point, searched from several starting structures in PBEsol, corrected for its size, and set against HSE06's band edges", "program": "VASP 6.6.1, with our DFT code for the band edges and the permittivity, and pydefect 0.10.1 for the correction", "known_error": "Twenty-nine levels of Ti to Cu, nearly all in tetrahedral semiconductors, were 0.2 eV from measured ones on average, but both in gaps of over 3.5 eV were 0.8 too high; formation energies were 0.5 eV off for Schottky and Frenkel pairs, nearly all in halides, and a like calculation of neutral oxygen vacancies was 0.8 eV off."}, "notes": ["Charges from +3 to −1 were calculated, in a supercell of 48 atoms whose images lie 10.2 Å apart. There, at one mean-value k-point, away from Γ, VASP relaxed 30 defect structures with PBEsol, and then, with r²SCAN+rVV10, the best at each charge that the defect held. A relaxation stops, often at its first step in the second functional, once it is predicted to gain under 4 meV more in the first or 8 meV in the second, and that gain is counted. One that runs out of steps may have up to 50 meV left. The size correction (after Kumagai and Oba) uses a static permittivity of 6 to 46 by axis. Of two sites it is on the one that is lowest at a charge of +3, by 0.15 eV in PBEsol. Its other charges were started only there, and on another site its levels may differ.", "The remaining notes are on the crystal's structure and ground state.", "A measured crystal that otherwise matches it is reported with a distortion to a lower symmetry, which the calculated one lacks.", "The gap in r²SCAN+rVV10 is typically 20 to 30% too narrow, by our tests."], "caution": "Some of these results are doubtful; see the notes after them.", "values": {"host_band_gap_eV": 2.69, "stable_charges": [1, 0, -1], "further_charges_may_be_stable": true, "transition_levels": [{"charges": "+1/0", "above_valence_band_eV": 0.57, "below_conduction_band_eV": 2.12}, {"charges": "0/-1", "above_valence_band_eV": 1.61, "below_conduction_band_eV": 1.08}], "formation_energy_with_fermi_level_at_valence_band_top_eV": {"+3": 0.91, "+2": 0.79, "+1": 0.58, "0": 1.16, "-1": 2.77}, "formation_energy_with_fermi_level_in_mid_gap_eV": 1.16, "growth_for_these_energies": {"favours_the_defect": "most", "chemical_potentials_from_elements_at_0_K_eV": {"Cr": -2.0, "Sb": -0.35}, "in_equilibrium_with": ["solid Rb₃SbS₃ from the Materials Project", "solid RbCr₃S₅ from the Materials Project"]}, "unpaired_electrons": {"+1": 2, "0": 3, "-1": 4}, "capture_of_a_carrier": {"charge_before": -1, "captures": "hole", "zero_phonon_line_eV": 1.61, "relaxation_energy_eV": 0.6, "mean_phonon_energy_meV": 27, "huang_rhys_factor": 22.8, "classical_barrier_to_nonradiative_capture_eV": 0.42, "emission_peak_if_radiative_eV": 1.01, "emission_width_at_300_K_eV": 0.43}}, "structure": {"cell": {"a": 6.45, "b": 6.467, "c": 12.095, "alpha": 101.11, "beta": 99.47, "gamma": 103.97}, "sites": [["Rb", "2i", 0.1702, 0.4361, 0.3466], ["Rb", "2i", 0.2118, 0.8907, 0.0778], ["Sb", "2i", 0.2843, 0.9877, 0.5868], ["Sb", "2i", 0.3051, 0.4161, 0.8463], ["S", "2i", 0.2611, 0.0235, 0.8179], ["S", "2i", 0.2915, 0.3754, 0.6239], ["S", "2i", 0.3056, 0.4226, 0.0922], ["S", "2i", 0.3285, 0.983, 0.3665]], "relaxed_in": "r²SCAN+rVV10", "starting_structure": "a calculated one from the Materials Project"}, "ground_state": {"method": "r²SCAN+rVV10", "program": "our DFT code", "energy_above_hull_meV_per_atom": 0, "magnetic_order": "none"}, "notes_on_the_results": {"notes": ["Aligned by the mean electrostatic potential, HSE06's valence-band top lies 0.31 eV below r²SCAN+rVV10's, and its conduction-band bottom 0.26 eV above r²SCAN+rVV10's, whose gap is 2.13 eV with the supercell's settings. These values leave out spin–orbit coupling, which hardly changes the ground state's gap. Unless it is said below, a deep level stays put while those edges move, so its depth changes by that edge's shift.", "At a charge of +1, with two unpaired electrons and 87% of the atoms' spin on one Cr, it has 4 S at 2.15 to 2.27 Å, where Sb had 4 S at 2.42 to 2.79 Å, and lies 0.8 Å off the site. At a charge of 0, with three unpaired electrons and 92% of the atoms' spin on one Cr, it has 4 S at 2.26 to 2.40 Å, where Sb had 4 S at 2.42 to 2.79 Å, and lies 0.5 Å off the site. At a charge of −1, with four unpaired electrons and 95% of the atoms' spin on one Cr, it has 4 S at 2.34 to 2.44 Å, where Sb had 4 S at 2.42 to 2.79 Å, and lies 0.6 Å off the site.", "At a charge of −1 the defect can capture a hole from the valence-band top, which frees 1.61 eV. The atoms then move, by 4.5 amu^½ Å in mass-weighted distance, and give 0.60 eV to phonons, so the emission peaks at 1.01 eV. Of that relaxation, 0.23 eV is the correction for the cell's size, mostly for the ions' polarisation beyond it. The motion and its forces are only those within the cell. By the forces that set off that motion, the phonons' mean energy is 27 meV, and so the Huang–Rhys factor is 23. That makes the band 0.30 eV wide at half its height in the cold, and 0.43 eV at 300 K. The two states' parabolas cross 0.42 eV up, which is the classical barrier to capture without light. Any error in HSE06's gap passes into these energies. Stiff modes rule the phonons' mean energy, so the Huang–Rhys factor is a lower bound. This isn't the light of a transition within Cr's own d or f shells, which wasn't calculated. The hole is taken from its band's edge, though by this method it first traps itself in this crystal, by 0.34 eV, which would lower the zero-phonon line by as much. In our tests in GaN, this method's emission peaks were 0.15 to 0.9 eV too low.", "At a charge of +3 at least one starting structure didn't settle, or rearranged the whole cell, and is left out. Where Cr has a partly filled d or f shell, its levels are less sure, since r²SCAN misplaces such a shell. At a charge of +3 a state with two unpaired electrons lay lowest in PBEsol, but had some of its charge in a band. So the one that was kept, with no unpaired electrons, may be an excited state, and that charge more stable than it seems.", "At a charge of +2, where it isn't stable, the last carriers may be the band's own, which only so small a cell holds near the defect. Only the nearest neighbours are listed, so longer bonds may be left out. HSE06 often makes so wide a gap too narrow, by a few tenths of an eV or, in the widest, by over 2 eV, so levels may lie further from one edge or both than is given, and one just inside the true gap may be missed. The edges' error also passes into the formation energies of charged states, and of those with a shallow or localised carrier.", "The remaining notes are on the crystal's structure and ground state.", "Only estimates put some other structures of this formula higher, so one may still be lower. They rest partly on a stored DFT result in our DFT code's r²SCAN, shifted by a fit to the scale of our DFT code's r²SCAN+rVV10, and partly on a structure that a learned potential relaxed, and DFT didn't."]}, "run_times": {"this_property": ["Our DFT code, r²SCAN single point (16 atoms, 24 k-points): 12 s on 4 vCPUs (AMD EPYC).", "Our DFT code, r²SCAN single point (16 atoms, 100 k-points): 13 s on 16 vCPUs (AMD EPYC).", "Our DFT code, r²SCAN single point with band energies, 3 runs (16 atoms, 24 k-points): from 10 s (bands at 15 k-points) to 16 s (bands at 109 k-points) on 16 vCPUs (AMD EPYC), summing to 38 s.", "Our DFT code, HSE06 single point with band energies (16 atoms, 24 k-points, bands at 4 k-points): 2.9 min on 32 vCPUs (Intel Xeon).", "Our DFT code, r²SCAN single point with band energies (16 atoms, 50 k-points, bands at 4 k-points): 7 s on 16 vCPUs (AMD EPYC).", "Our DFT code, r²SCAN DFPT Γ-point phonons, permittivity and Born charges with their ground state (16 atoms, 40 k-points, further k-points of its own for the field's response): 43 s on 16 vCPUs (AMD EPYC).", "Our DFT code, r²SCAN DFPT Γ-point phonons with their ground state (16 atoms, 160 k-points): 4.2 min on 16 vCPUs (Intel Xeon).", "pydefect, finite-size charge corrections, 29 runs: 2 to 4 s each on 4 vCPUs, summing to 75 s.", "Its runs, timed or not, include those on the perfect crystal, and any on an element, but not those behind its hull of competing phases."]}}